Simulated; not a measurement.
{"film": "Ru", "face": "Ru(0001)", "precursor": "Ru(MeCp)2", "co_reactants": ["O2", "NH3"], "abbreviations": {"MeCpH": "1-methylcyclopentadiene, C6H8", "MeCp": "methylcyclopentadienyl, C6H7"}, "about": "A calculated cycle of thermal atomic layer deposition (ALD), in growth on one face of the film itself, so it says nothing of nucleation on another material. Its values are calculated, and use a measurement only where they say so. The precursor and the process may never have been tried, and volatility wasn't calculated. * marks an adsorbed species, (g) a gas and (s) a solid. Formulas show which atoms are joined, and no multiple bonds.", "caveat": "In rev-vdW-DF2's tests of this slab with Cl, CO and an adatom, a finer k-mesh than the energies' moved an energy of adsorption by up to 0.01 eV (0.5%), a wider cell (where the site was the same) by 0.01 eV (0.6%), and more held layers by 0.07 eV (3.3%), where the percentages are of those energies' mean size.", "series": ["Thermal ALD on Ru(0001) with O2 and then NH3, in which the metal's precursor changes", "Thermal ALD on Ru(0001) from Ru(MeCp)2, in which the co-reactant changes", "Thermal ALD from Ru(MeCp)2 and O2 and then NH3, in which the film or its face changes"], "conditions": "Ru(MeCp)2 at 10 Pa for 2 s, then O2 at 100 Pa for 10 s, then NH3 at 100 Pa for 10 s, each followed by 5 s in vacuum.", "method": {"slab": "The slab was cut from the crystal at rev-vdW-DF2's lattice (a = 2.711, c = 4.276 Å), and is 6.4 Å thick, with its lowest 50% of atoms held.", "dft": "Plane-wave PAW DFT in our DFT code. Each adsorbed fragment and each step was calculated alone on a slab about 11 to 14 Å wide. Learned potentials proposed poses and paths, and rev-vdW-DF2 gave the structures and the adsorbates' harmonic vibrations. r²SCAN+rVV10, optB88-vdW and RPBE are single points on those. optB88-vdW is close kin to rev-vdW-DF2, so their agreement shows little. RPBE has no dispersion, and can leave a molecule unbound on those structures, which acts as a false barrier to its landing, so its kinetics means little for bulky precursors.", "network": "The steps were listed by rule: the loss of each ligand, the scissions of small fragments, chosen transfers of H and of ligands, and the ways to volatile products. A step outside that list may be faster. A metal complex or silane that any of our cycles doses is taken only in the pose in which it lands, even where a step makes it on the face. Some have a form that is lower by 0.2 to about 2 eV, so such a step can be far too slow. A larger ligand breaks down only by the one or two routes that a rough search with the learned potential PET-MAD found easiest, and takes H in one order. That choice matters: for one Ru precursor, adding other cycles' carbon fragments cut the growth 7 to 600 times, and the precursor's own deposition thousands of times.", "rates": "Harmonic transition-state theory, on the adsorbates' own modes less a saddle's lowest, with those under 50 cm⁻¹ raised to that, and ideal gases with their full entropy. There's no tunnelling, and equivalent paths count once. Diffusion and a molecule's landing in its adsorbed state are assumed to have no barrier. An atom joins or leaves a solid, with no barrier, as a bare adatom. On a flat face a lone one usually lies well above the solid, so the last ligand may leave more easily at a real step or island. A metal atom can also do so with one of the face's O, as at a kink, and in a further run with one halogen. Either can give etching, which may or may not be real. Where DFT's layers of a compound film's own elements, or of Al or Zn, gather into islands, atoms also pass straight between those and the solids, which can speed etching as well as growth, though a step's values are a lone adatom's. Other atoms first have to leave theirs.", "simulation": "Our own mean-field rate equations, with 15 sites a nm² and nothing fitted to measurements, ran from the clean face for up to 100 cycles. Residues can go on building up for thousands, so even a growth that isn't marked as still changing may later fall, or stop. By-products never return, one with a metal, Si or B but no C or H leaves no faster than its vapour pressure in that functional allows (where it isn't also a reactant, and the calculated solids and 100 Pa of O2 can make it up; RPBE's is often many powers of ten above the others', and can give false etching), and the face keeps its structure. In a cycle, residues stay on top and block the face, and a solid that their chemical potentials favour is only noted. The precursor was also run by itself, on the steps that all its cycles on this face share, and once more with its metal's carbides, nitrides, oxides and phosphides free to grow and one atomic layer of the film within reach. Any carbon of its own can also become graphite, with no barrier, in a third such run, and in no other. In those three its own O, and its N except on a nitride, are crowded as its other fragments are. No other solid has a surface of its own, so the model can miss the growth of an oxide that ends a real window. The cycles ended sooner only where they repeated exactly, or were very slow to integrate. Any others are marked as still changing if their deposit varied by over 5% plus 0.005 atoms a nm² in the last 30, unless they swing. A swing's mean can depend on the time steps. Bare foreign adatoms that are under 1e-20 a site name no solid, unless the face also holds islands of them, or bare carbon chains.", "crowding": "A fragment's binding weakens as in DFT's layers of it, or of one with the same two or more atoms other than H, and steeply beyond the densest, which a small cell can make too sharp for a large ligand. Any other, and NH3, is raised by the layer's spreading pressure times its van der Waals footprint, and if it's volatile by at most its binding. Any attraction in DFT's layers is left out, unless single atoms gather into islands. A gas with a calculated vapour pressure counts as volatile above 1e-4 Pa, a sharp switch that can itself start or stop the growth. Only this cycle's own layers lend their curves, so another cycle on this face may crowd the same fragment differently. A molecule that may lie on top of the layer takes almost no room, so one that evaporates slowly can pile up past a layer. A metal complex's saddle is raised as its reactants are, and any other by the mean of its two sides. There are no hydrogen bonds between unlike species, so NH3 and H2O are hindered too much. In 5678 of our rev-vdW-DF2 calculations of a fragment or a saddle in a layer of another, made after this rule was chosen, the mean rise was 0.52 eV, and 0.80 eV by this rule, whose mean error was 0.50 eV (77% of the rises' mean size). 40% of those layers were of O, CO, Cl or F, and 75% on pure metals. A full layer can jam, since a step's products need their whole size in it, which can give a false lack of growth. Growth can be very sensitive to those sizes: making one residue 7% smaller cut one cycle's a hundredfold, and giving fragments that differ only in H their own sizes, in place of one, moved some onsets by over 200 K, in several functionals alike. The model also assumes that H crowds only H, that bare metal atoms crowd only each other, that a co-reactant's own O, N, halogen, Si, B, Al or Zn species crowd only each other (but for O beside a halide or oxide precursor), and that all the rest crowd each other. In DFT's layers those groups do crowd each other. The assumption stands in for a real layer's defects and for reactions on top of it, so the groups' amounts can add up to more than a real face holds. One further run has a single group. Where a layer was calculated in two cells, and its lone fragment binds more strongly in the wider one than in the narrower, that gain is left out, as is any smaller repulsion."}, "checks_against_measurements": ["This model missed our pass mark against published processes (70% of each outcome right, and temperatures within 50 K, better than guessing their median and 75% in order). So did an earlier version, whose cases guided its changes. It ran at its own doses, on flat faces, and is fitted to no case, but wasn't built blind to any. Growth counted, self-limited or not, at any temperature that the paper tried, unless one foreign solid stayed favoured. The figures are rev-vdW-DF2's. Its new cases are too few for a pass. Of 6 processes that grew the metal, it grew it in 3, but all of those are just old cases with one more dose. In 6 that grew an oxide or a nitride, it grew no metal, but nothing else either. For 7 precursors, its temperatures of decomposition were a mean 219 K from the published ones (42% of the absolute temperature; +162 K with its sign), or 120 K (23%; +40 K) if their carbon can become graphite, against 85 K for guessing their median. Many of the published ones are only upper bounds, and one is disputed. On the old cases, which are no test of the changes, it grew the metal in 19 of the 24 that did (RPBE in 4, and rev-vdW-DF2 in 2 if every adsorbate crowds every other), and wrongly in 3 of the 11 that didn't. It was off by 78 K (16%; +58 K) in 18 lowest reported temperatures of growth, against 47 K for guessing, and by 267 K (50%; +255 K) in 8 of decomposition, or 126 K (24%; +37 K) with graphite, against 86 K. Temperatures outside 50 to 650 °C count as those ends, and without graphite 9 of the 15 precursors didn't decompose below 650 °C. Most of the processes that grew the metal burn the ligands of Ru, Rh or Ir, and none confirms the model's growth from a chloride, or of a silicide or an aluminide.", "Against the tabulated enthalpies of 26 whole reactions of 12 precursors (halides, carbonyls and RuO₄), for each molecule of precursor, the mean absolute error was 1.57 eV (47% of the mean size) in rev-vdW-DF2, 1.59 (47%) in r²SCAN+rVV10, 1.94 (57%) in optB88-vdW and 1.76 (52%) in RPBE. Every one was too far uphill in every method, so the methods' spread doesn't show this error. VASP repeated three of them in all but RPBE, and was a further 0.05 to 0.36 eV uphill (2% to 13% of the error). In rev-vdW-DF2, 93 differences between them of over 0.3 eV (5.1 on average) were 15% off, and 95% had the right sign. So rev-vdW-DF2 missed our pass mark (0.5 eV and 15%). For 3 that burn two precursors' ligands, the mean absolute error was 5.53 eV (8.9% of the mean size) in rev-vdW-DF2, 4.46 (7.1%) in r²SCAN+rVV10, 5.67 (9.1%) in optB88-vdW and 4.88 (7.8%) in RPBE. So rev-vdW-DF2 missed our pass mark (the same).", "Against 15 barriers of small molecules on Ru, Rh, Ir and NiAl, derived from measurements (three are those of functionals that match molecular beams, one of them RPBE), the mean absolute error was 0.41 eV (46% of the mean size) in rev-vdW-DF2, 0.50 (55%) in r²SCAN+rVV10, 0.35 (39%) in optB88-vdW and 0.16 (18%) in RPBE. On average rev-vdW-DF2 put the 7 from the gas 0.56 eV (77%) too low, the 5 splittings on the surface 0.29 eV (31%) too low and the 3 recombinations 0.28 eV (22%) too high. In rev-vdW-DF2, 29 differences between them of over 0.2 eV (0.87 on average) were 58% off, and 86% had the right sign. So rev-vdW-DF2 missed our pass mark (0.2 eV and 25%, with differences under 50% off and 85% right in sign). RPBE met it. Trends between faces are barely tested. No measured case had a halogen, a precursor or a large ligand, or was on Mo or a silicide.", "Against 9 binding energies of H, O and small molecules on Ru, Rh and Ir, derived from measurements, the mean absolute error was 0.33 eV (29% of the mean size) in rev-vdW-DF2, 0.49 (43%) in r²SCAN+rVV10, 0.33 (29%) in optB88-vdW and 0.29 (25%) in RPBE. In rev-vdW-DF2, all of them were too strong. RPBE's error is mostly that of NH₃ and two alkanes, which it binds too weakly or not at all. In rev-vdW-DF2, 7 differences between them of over 0.2 eV (0.61 on average) were 25% off, and 100% had the right sign. So rev-vdW-DF2 missed our pass mark (0.2 eV and 25%, with differences under 50% off and 85% right in sign). Trends between faces are barely tested. No measured case had a halogen, a precursor or a large ligand, or was on Mo or a compound."], "this_network": {"fragments": 97, "steps": {"with a saddle": 162, "with no saddle on their lowest proposed path": 4, "with an estimated top": 4}, "layers": 17}, "how_steps_are_given": "Each functional's list is the reaction energy and the barrier (electronic, in eV), and log10 of the rate constant per second at 200, 300 and 400 °C. All are for the bare face, and count from reactants that lie apart, so crowding changes them. A rate is the constant times each reactant's coverage, and a landing's is for one site at its dose's pressure. The bonds and the prefactor are rev-vdW-DF2's, and the prefactor goes with the electronic barrier at 300 °C. The lists of fastest steps rank only scissions, chosen transfers and desorption, and not additions or most other reverse steps, which may be faster.", "cycle": {"simulation": "rev-vdW-DF2's at 350 °C", "outcome": "self-limited growth", "its last cycle's balance for each Ru atom, to two figures, without traces but with side reactions, which an endless supply of gas can make huge": "Ru(MeCp)2(g) + 12 O2(g) → Ru(s) + 11 CO2(g) + 0.64 CO(g) + 6.7 H2(g) + 0.32 H2O(g)", "route": "One closed route along that cycle's net flows, for one unit of Ru. Others run beside it, so its net reaction needn't be the balance. On balance this route takes up no NH3.", "net": {"reaction": "Ru(MeCp)2(g) + 12 O2(g) → Ru(s) + 12 CO2(g) + 7 H2(g)", "electronic energy, and free energy at 200, 300 and 400 °C with each gas at 1 bar, in eV": {"rev-vdW-DF2": [-47.28, -51.32, -51.98, -52.66], "r²SCAN+rVV10": [-46.16, -50.21, -50.86, -51.54], "optB88-vdW": [-47.66, -51.7, -52.36, -53.04], "RPBE": [-46.75, -50.79, -51.45, -52.13]}, "agreement": "The functionals agree on the sign at 300 °C, where they differ by up to 1.50 eV, or 3% of its mean size.", "by_other_methods": {"about": "Enthalpy at 298 K, partly from measurement. The gases and the solid's free atoms are in each method, in Gaussians, with rev-vdW-DF2's vibrations. The atoms condense by their elements' measured enthalpies of sublimation (CRC Handbook, 2000), and a compound forms from its elements in rev-vdW-DF2. It has no spin–orbit coupling, whose lowering of a heavy atom would put deposition further downhill. No rate or simulation uses it. Against the tabulated enthalpies of 12 reductions of gaseous halides and oxides by H₂, the mean absolute error was 0.46 eV (20% of the mean size) in ωB97M-V, 0.55 (23%) in ωB97M(2) and 0.35 (15%) in CCSD(T). So ωB97M-V missed our pass mark (0.5 eV and 15%). On the 26 reactions by which the slabs' methods were checked, the mean absolute error was 0.72 eV (21% of the mean size) in ωB97M-V, 0.85 (25%) in ωB97M(2) and 0.32 (9.4%) in CCSD(T). On the 3 that burn ligands, the mean absolute error was 1.68 eV (2.7% of the mean size) in ωB97M-V, 1.68 (2.7%) in ωB97M(2) and 0.32 (2.1%) in CCSD(T) (on the 1 that gave a value). No scored case had Rh or Ir.", "enthalpy_at_25_°C_eV": {"CCSD(T)": -50.06, "ωB97M-V": -49.42, "ωB97M(2)": -49.21}}}, "doses": [{"dose": "Ru(MeCp)2", "sum": "Ru(MeCp)2(g) → Ru(s) + 2 CCHCHC* + 5 H2(g) + 4 C*", "steps": [{"step": "Ru(MeCp)2(g) → Ru(MeCp)2*", "rev-vdW-DF2": [-1.3, 0.0, 3.7, 3.7, 3.6], "r²SCAN+rVV10": [-1.64, 0.0, 3.7, 3.7, 3.6], "optB88-vdW": [-1.27, 0.0, 3.7, 3.7, 3.6], "RPBE": [0.49, 0.49, -5.9, -4.9, -4.1]}, {"step": "Ru(MeCp)2* → Ru(cyclo[C(CH2)CHCHCHCH])(MeCp)* + H*", "rev-vdW-DF2": [-1.96, 0.43, 9.8, 10.5, 10.9], "r²SCAN+rVV10": [-2.13, 0.41, 10.1, 10.7, 11.1], "optB88-vdW": [-1.8, 0.55, 8.6, 9.5, 10.1], "RPBE": [-0.96, 0.7, 7.0, 8.1, 8.9], "bonds_at_the_saddle": "C–H 1.44 Å", "log10_prefactor": 14.3}, {"step": "Ru(cyclo[C(CH2)CHCHCHCH])(MeCp)* → Ru(MeCp)* + cyclo[C(CH2)CHCHCHCH]*", "rev-vdW-DF2": [0.05, 12.6, 12.7, 12.8], "r²SCAN+rVV10": [-0.92, 0.05, 12.6, 12.7, 12.8], "optB88-vdW": [-0.96, 0.0, 13.0, 13.1, 13.1], "RPBE": [-1.08, 0.11, 12.0, 12.2, 12.4], "bonds_at_the_saddle": "Ru–C 2.47 Å", "log10_prefactor": 13.2}, {"step": "Ru(MeCp)* → Ru(cyclo[C(CH2)CHCHCHCH])* + H*", "rev-vdW-DF2": [-0.07, 0.76, 5.6, 6.7, 7.6], "r²SCAN+rVV10": [-0.21, 0.75, 5.7, 6.8, 7.6], "optB88-vdW": [0.14, 0.87, 4.4, 5.8, 6.7], "RPBE": [0.47, 1.12, 1.8, 3.6, 4.9], "bonds_at_the_saddle": "C–H 1.58 Å", "log10_prefactor": 13.4}, {"step": "Ru(cyclo[C(CH2)CHCHCHCH])* → Ru* + cyclo[C(CH2)CHCHCHCH]*", "note": "Its top is the highest of several saddles.", "rev-vdW-DF2": [-0.51, 0.46, 8.4, 9.2, 9.7], "r²SCAN+rVV10": [-0.44, 0.58, 7.1, 8.1, 8.8], "optB88-vdW": [-0.52, 0.46, 8.4, 9.2, 9.7], "RPBE": [-0.16, 0.91, 3.7, 5.3, 6.4], "bonds_at_the_saddle": "Ru–C 2.29 Å", "log10_prefactor": 13.3}, {"step": "cyclo[C(CH2)CHCHCHCH]* → cyclo[C(CH)CHCHCHCH]* + H*", "times": "2", "rev-vdW-DF2": [0.16, 0.71, 6.9, 7.9, 8.7], "r²SCAN+rVV10": [0.09, 0.68, 7.2, 8.3, 9.0], "optB88-vdW": [0.31, 0.84, 5.5, 6.8, 7.7], "RPBE": [0.31, 0.84, 5.5, 6.8, 7.7], "bonds_at_the_saddle": "C–H 1.62 Å", "log10_prefactor": 14.2}, {"step": "cyclo[C(CH)CHCHCHCH]* → cyclo[C(C)CHCHCHCH]* + H*", "times": "2", "rev-vdW-DF2": [-0.27, 0.37, 10.2, 10.8, 11.1], "r²SCAN+rVV10": [-0.32, 0.36, 10.3, 10.8, 11.2], "optB88-vdW": [-0.22, 0.42, 9.7, 10.3, 10.8], "RPBE": [-0.23, 0.4, 9.9, 10.5, 10.9], "bonds_at_the_saddle": "C–H 1.60 Å", "log10_prefactor": 14.0}, {"step": "cyclo[C(C)CHCHCHCH]* → cyclo[C(C)CCHCHCH]* + H*", "times": "2", "rev-vdW-DF2": [0.26, 0.84, 5.8, 7.1, 8.0], "r²SCAN+rVV10": [0.22, 0.84, 5.8, 7.1, 8.1], "optB88-vdW": [0.33, 0.91, 5.1, 6.5, 7.5], "RPBE": [0.34, 0.91, 5.0, 6.5, 7.5], "bonds_at_the_saddle": "C–H 1.65 Å", "log10_prefactor": 14.5}, {"step": "cyclo[C(C)CCHCHCH]* → CCHCHCHCC*", "times": "2", "rev-vdW-DF2": [-0.43, 0.79, 5.7, 7.2, 8.3], "r²SCAN+rVV10": [-0.51, 0.86, 5.1, 6.7, 7.8], "optB88-vdW": [-0.42, 0.69, 6.8, 8.1, 9.0], "RPBE": [-0.47, 0.46, 9.3, 10.2, 10.8], "bonds_at_the_saddle": "C–C 1.97 Å", "log10_prefactor": 14.2}, {"step": "CCHCHCHCC* → CCHCHCHC* + C*", "times": "2", "rev-vdW-DF2": [-0.71, 0.91, 3.8, 5.5, 6.6], "r²SCAN+rVV10": [-0.85, 1.0, 2.9, 4.7, 6.0], "optB88-vdW": [-0.72, 0.81, 4.9, 6.4, 7.4], "RPBE": [-0.7, 0.65, 6.6, 7.8, 8.6], "bonds_at_the_saddle": "C–C 2.04 Å", "log10_prefactor": 13.5}, {"step": "CCHCHCHC* → CCHCCHC* + H*", "times": "2", "rev-vdW-DF2": [0.57, 1.16, 2.6, 4.5, 5.8], "r²SCAN+rVV10": [0.56, 1.18, 2.4, 4.2, 5.6], "optB88-vdW": [0.7, 1.29, 1.2, 3.3, 4.8], "RPBE": [0.69, 1.28, 1.4, 3.4, 4.9], "bonds_at_the_saddle": "C–H 1.55 Å", "log10_prefactor": 14.6}, {"step": "CCHCCHC* → CCHC* + CHC*", "times": "2", "rev-vdW-DF2": [0.12, 1.18, 1.5, 3.7, 5.2], "r²SCAN+rVV10": [0.03, 1.19, 1.4, 3.6, 5.1], "optB88-vdW": [0.18, 1.19, 1.4, 3.5, 5.0], "RPBE": [0.13, 1.2, 1.3, 3.5, 5.0], "bonds_at_the_saddle": "C–C 2.12 Å", "log10_prefactor": 14.0}, {"step": "CHC* → CH* + C*", "times": "2", "rev-vdW-DF2": [-0.3, 1.04, 2.1, 3.9, 5.3], "r²SCAN+rVV10": [-0.41, 1.07, 1.8, 3.7, 5.1], "optB88-vdW": [-0.32, 1.03, 2.2, 4.0, 5.4], "RPBE": [-0.26, 1.05, 2.0, 3.9, 5.2], "bonds_at_the_saddle": "C–C 2.12 Å", "log10_prefactor": 13.1}, {"step": "CH* → C* + H*", "times": "2", "rev-vdW-DF2": [0.05, 0.84, 5.2, 6.6, 7.6], "r²SCAN+rVV10": [-0.04, 0.82, 5.4, 6.8, 7.8], "optB88-vdW": [0.11, 0.9, 4.6, 6.1, 7.2], "RPBE": [0.12, 0.9, 4.7, 6.2, 7.2], "bonds_at_the_saddle": "C–H 1.62 Å", "log10_prefactor": 14.1}, {"step": "CCHC* + H* → CHCHC*", "times": "2", "rev-vdW-DF2": [-0.09, 0.56, 7.3, 8.3, 9.1], "r²SCAN+rVV10": [-0.06, 0.6, 6.9, 8.0, 8.8], "optB88-vdW": [-0.17, 0.56, 7.3, 8.4, 9.1], "RPBE": [-0.14, 0.56, 7.3, 8.4, 9.1], "bonds_at_the_saddle": "C–H 1.67 Å", "log10_prefactor": 13.3}, {"step": "CHCHC* + C* → CCHCHC*", "times": "2", "rev-vdW-DF2": [-0.28, 1.02, 2.0, 3.9, 5.3], "r²SCAN+rVV10": [-0.14, 1.16, 0.5, 2.7, 4.2], "optB88-vdW": [-0.3, 1.04, 1.8, 3.8, 5.1], "RPBE": [-0.34, 1.01, 2.1, 4.0, 5.4], "bonds_at_the_saddle": "C–C 2.00 Å", "log10_prefactor": 12.9}, {"step": "2 H* → H2*, with no saddle by assumption", "times": "5", "note": "Many starts of H2* fell apart as they relaxed on the learned potential PET-MAD, so the simulation lets it split and rejoin with no saddle, beside any path that has one. DFT didn't test that.", "reaction_energy_eV": {"rev-vdW-DF2": 0.71, "r²SCAN+rVV10": 0.77, "optB88-vdW": 0.67, "RPBE": 0.66}}, {"step": "H2* → H2(g)", "times": "5", "rev-vdW-DF2": [0.52, 0.52, 9.1, 9.9, 10.5], "r²SCAN+rVV10": [0.69, 0.69, 7.3, 8.5, 9.3], "optB88-vdW": [0.44, 0.44, 9.9, 10.6, 11.1], "RPBE": [0.28, 0.28, 11.6, 12.0, 12.3], "log10_prefactor": 14.5}, {"step": "Ru* → Ru(s)", "reaction_energy_eV": {"rev-vdW-DF2": -1.34, "r²SCAN+rVV10": -1.37, "optB88-vdW": -1.26, "RPBE": -1.24}}]}, {"dose": "O2", "sum": "2 CCHCHC* + 12 O2(g) + 4 C* → 12 CO2(g) + 2 H2(g)", "steps": [{"step": "CCHCHC* → CHCHC* + C*", "times": "2", "rev-vdW-DF2": [0.28, 1.3, -0.4, 1.9, 3.6], "r²SCAN+rVV10": [0.14, 1.3, -0.4, 2.0, 3.6], "optB88-vdW": [0.3, 1.33, -0.7, 1.7, 3.4], "RPBE": [0.34, 1.35, -1.0, 1.5, 3.2], "bonds_at_the_saddle": "C–C 2.00 Å", "log10_prefactor": 13.4}, {"step": "CHCHC* → CCHC* + H*", "times": "2", "rev-vdW-DF2": [0.09, 0.65, 7.6, 8.6, 9.3], "r²SCAN+rVV10": [0.06, 0.66, 7.5, 8.5, 9.2], "optB88-vdW": [0.17, 0.73, 6.7, 7.9, 8.7], "RPBE": [0.14, 0.7, 7.0, 8.1, 8.9], "bonds_at_the_saddle": "C–H 1.67 Å", "log10_prefactor": 14.3}, {"step": "CCHC* → CHC* + C*", "times": "2", "rev-vdW-DF2": [-0.33, 0.91, 4.3, 5.9, 7.1], "r²SCAN+rVV10": [-0.47, 0.86, 4.7, 6.3, 7.4], "optB88-vdW": [-0.3, 0.95, 3.9, 5.6, 6.8], "RPBE": [-0.27, 0.96, 3.7, 5.5, 6.7], "bonds_at_the_saddle": "C–C 1.90 Å", "log10_prefactor": 13.9}, {"step": "O2(g) → O2*", "times": "12", "rev-vdW-DF2": [-1.0, 0.0, 5.2, 5.1, 5.1], "r²SCAN+rVV10": [-0.82, 0.0, 5.2, 5.1, 5.1], "optB88-vdW": [-1.02, 0.0, 5.2, 5.1, 5.1], "RPBE": [-0.36, 0.0, 5.2, 5.0, 4.7]}, {"step": "CHC* → CH* + C*", "times": "2", "values": "as above"}, {"step": "O2* → 2 O*, with no saddle by assumption", "times": "12", "note": "Many starts of O2* fell apart as they relaxed on the learned potential PET-MAD, so the simulation lets it split and rejoin with no saddle, beside any path that has one. DFT didn't test that.", "reaction_energy_eV": {"rev-vdW-DF2": -5.12, "r²SCAN+rVV10": -5.59, "optB88-vdW": -5.11, "RPBE": -4.73}}, {"step": "CH* → C* + H*", "times": "2", "values": "as above"}, {"step": "C* + O* → CO*", "times": "12", "rev-vdW-DF2": [0.25, 2.28, -10.4, -6.1, -3.2], "r²SCAN+rVV10": [0.44, 2.51, -12.7, -8.1, -4.8], "optB88-vdW": [0.18, 2.3, -10.6, -6.3, -3.3], "RPBE": [-0.21, 2.21, -9.6, -5.5, -2.6], "bonds_at_the_saddle": "C–O 1.77 Å", "log10_prefactor": 13.9}, {"step": "CO* + O* → CO2*", "times": "12", "rev-vdW-DF2": [1.39, 1.67, -4.9, -1.8, 0.4], "r²SCAN+rVV10": [1.45, 1.85, -6.7, -3.3, -0.9], "optB88-vdW": [1.46, 1.68, -5.0, -1.9, 0.3], "RPBE": [1.5, 1.68, -4.9, -1.8, 0.3], "bonds_at_the_saddle": "O–C 1.69 Å", "log10_prefactor": 12.9}, {"step": "CO2* → CO2(g)", "times": "12", "rev-vdW-DF2": [0.5, 0.5, 10.9, 11.8, 12.4], "r²SCAN+rVV10": [0.74, 0.74, 8.3, 9.7, 10.6], "optB88-vdW": [0.45, 0.45, 11.4, 12.2, 12.8], "RPBE": [-0.37, 0.0, 13.0, 13.1, 13.1], "log10_prefactor": 16.2}, {"step": "2 H* → H2*, with no saddle by assumption", "times": "2", "values": "as above"}, {"step": "H2* → H2(g)", "times": "2", "values": "as above"}]}]}, "competing_reactions": {"fastest_steps_of_each_reactant_and_ligand": {"Ru(MeCp)2*": [{"step": "Ru(MeCp)2* → Ru(cyclo[C(CH2)CHCHCHCH])(MeCp)* + H*", "values": "as above"}, {"step": "Ru(MeCp)2* → Ru(MeCp)2(g)", "rev-vdW-DF2": [1.3, 1.3, 3.5, 5.9, 7.5], "r²SCAN+rVV10": [1.64, 1.64, -0.1, 2.9, 5.0], "optB88-vdW": [1.27, 1.27, 3.9, 6.2, 7.8], "RPBE": [-0.49, 0.0, 13.0, 13.1, 13.1], "log10_prefactor": 17.3}, {"step": "Ru(MeCp)2* + O* → Ru(MeCp)* + cyclo[C(CH3)(O)CHCHCHCH]*", "note": "Its top isn't a converged saddle, but is held where a learned potential's was.", "rev-vdW-DF2": [-0.83, 2.6, 4.4, 5.7], "r²SCAN+rVV10": [-0.84, 1.05, 1.3, 3.4, 4.8], "optB88-vdW": [-0.84, 0.74, 4.6, 6.1, 7.1], "RPBE": [-0.42, 0.53, 6.9, 8.0, 8.7], "log10_prefactor": 12.6}], "O2*": [{"step": "O2* → 2 O*", "note": "Its lowest proposed path had no saddle. Any further barrier is the height of a pose on that path over the lowest one.", "rev-vdW-DF2": [-5.12, 0.0, 13.0, 13.1, 13.1], "r²SCAN+rVV10": [-5.59, 0.0, 13.0, 13.1, 13.1], "optB88-vdW": [-5.11, 0.0, 13.0, 13.1, 13.1], "RPBE": [-4.73, 0.0, 13.0, 13.1, 13.1], "log10_prefactor": 13.1}, {"step": "O2* → O2(g)", "rev-vdW-DF2": [1.0, 1.0, 5.8, 7.5, 8.7], "r²SCAN+rVV10": [0.82, 0.82, 7.7, 9.1, 10.1], "optB88-vdW": [1.02, 1.02, 5.5, 7.3, 8.5], "RPBE": [0.36, 0.36, 12.6, 13.1, 13.1], "log10_prefactor": 16.3}], "NH3*": [{"step": "NH3* → NH3(g)", "rev-vdW-DF2": [1.19, 1.19, 3.7, 5.6, 7.0], "r²SCAN+rVV10": [1.3, 1.3, 2.4, 4.6, 6.1], "optB88-vdW": [1.17, 1.17, 3.9, 5.8, 7.2], "RPBE": [0.64, 0.64, 9.5, 10.4, 11.1], "log10_prefactor": 16.1}, {"step": "NH3* + O* → NH2* + OH*", "rev-vdW-DF2": [0.55, 1.15, 1.0, 3.0, 4.4], "r²SCAN+rVV10": [0.57, 1.22, 0.3, 2.4, 3.9], "optB88-vdW": [0.58, 1.14, 1.1, 3.1, 4.5], "RPBE": [0.66, 1.13, 1.2, 3.2, 4.6], "bonds_at_the_saddle": "N–H 2.07 Å, H–O 0.99 Å", "log10_prefactor": 13.1}, {"step": "NH3* → NH2* + H*", "rev-vdW-DF2": [-0.18, 1.21, 1.0, 3.0, 4.4], "r²SCAN+rVV10": [-0.24, 1.24, 0.7, 2.8, 4.2], "optB88-vdW": [-0.12, 1.27, 0.4, 2.5, 3.9], "RPBE": [-0.01, 1.36, -0.6, 1.7, 3.2], "bonds_at_the_saddle": "N–H 1.42 Å", "log10_prefactor": 13.7}], "(MeCp)*": [{"step": "(MeCp)* → cyclo[C(CH2)CHCHCHCH]* + H*", "rev-vdW-DF2": [-0.59, 0.21, 11.7, 11.9, 12.0], "r²SCAN+rVV10": [-0.67, 0.18, 12.0, 12.1, 12.3], "optB88-vdW": [-0.52, 0.29, 10.8, 11.1, 11.4], "RPBE": [-0.42, 0.35, 10.2, 10.7, 11.0], "bonds_at_the_saddle": "C–H 1.46 Å", "log10_prefactor": 13.7}, {"step": "(MeCp)* + O* → cyclo[C(CH2)CHCHCHCH]* + OH*", "rev-vdW-DF2": [0.14, 1.25, 0.6, 2.7, 4.2], "r²SCAN+rVV10": [0.14, 1.34, -0.4, 1.9, 3.5], "optB88-vdW": [0.17, 1.32, -0.1, 2.1, 3.7], "RPBE": [0.25, 1.36, -0.6, 1.7, 3.3], "bonds_at_the_saddle": "C–H 1.38 Å, H–O 1.35 Å", "log10_prefactor": 13.7}]}, "the_precursor_alone": {"about": "One dose and purge of the precursor on the clean face at 400 °C, in rev-vdW-DF2's simulation.", "gases_given_off_less_taken_up_per_nm2": {"H2(g)": 5.3, "Ru(MeCp)2(g)": -1.5}, "left_on_each_nm2": {"CCHCHCHC*": 2.9, "CCHCHC*": 0.69, "CCHC*": 0.17}, "one_of_its_routes": "Ru(MeCp)2(g) → Ru(s) + 2 CCHCHCHC* + 1/2 CCHCHC* + 7/2 H2(g)", "steps": [{"step": "Ru(MeCp)2(g) → Ru(MeCp)2*", "values": "as above"}, {"step": "Ru(MeCp)2* → Ru(cyclo[C(CH2)CHCHCHCH])(MeCp)* + H*", "values": "as above"}, {"step": "Ru(cyclo[C(CH2)CHCHCHCH])(MeCp)* → Ru(MeCp)* + cyclo[C(CH2)CHCHCHCH]*", "values": "as above"}, {"step": "Ru(MeCp)* → Ru(cyclo[C(CH2)CHCHCHCH])* + H*", "values": "as above"}, {"step": "Ru(cyclo[C(CH2)CHCHCHCH])* → Ru* + cyclo[C(CH2)CHCHCHCH]*", "values": "as above"}, {"step": "cyclo[C(CH2)CHCHCHCH]* → cyclo[C(CH)CHCHCHCH]* + H*", "times": "2", "values": "as above"}, {"step": "cyclo[C(CH)CHCHCHCH]* → cyclo[C(C)CHCHCHCH]* + H*", "times": "2", "values": "as above"}, {"step": "cyclo[C(C)CHCHCHCH]* → cyclo[C(C)CCHCHCH]* + H*", "times": "2", "values": "as above"}, {"step": "cyclo[C(C)CCHCHCH]* → CCHCHCHCC*", "times": "2", "values": "as above"}, {"step": "CCHCHCHCC* → CCHCHCHC* + C*", "times": "2", "values": "as above"}, {"step": "C* + H* → CH*", "times": "1/2", "rev-vdW-DF2": [-0.05, 0.79, 4.9, 6.4, 7.5], "r²SCAN+rVV10": [0.04, 0.86, 4.2, 5.8, 7.0], "optB88-vdW": [-0.11, 0.79, 5.0, 6.4, 7.5], "RPBE": [-0.12, 0.78, 5.1, 6.6, 7.6], "bonds_at_the_saddle": "C–H 1.62 Å", "log10_prefactor": 13.4}, {"step": "CH* + C* → CHC*", "times": "1/2", "rev-vdW-DF2": [0.3, 1.35, -1.4, 1.1, 2.9], "r²SCAN+rVV10": [0.41, 1.48, -2.8, 0.0, 1.9], "optB88-vdW": [0.32, 1.36, -1.5, 1.1, 2.8], "RPBE": [0.26, 1.31, -0.9, 1.5, 3.2], "bonds_at_the_saddle": "C–C 2.12 Å", "log10_prefactor": 13.0}, {"step": "CHC* + C* → CCHC*", "times": "1/2", "rev-vdW-DF2": [0.33, 1.23, 0.0, 2.3, 3.9], "r²SCAN+rVV10": [0.47, 1.34, -1.1, 1.4, 3.1], "optB88-vdW": [0.3, 1.25, -0.1, 2.2, 3.8], "RPBE": [0.27, 1.23, 0.1, 2.3, 3.9], "bonds_at_the_saddle": "C–C 1.90 Å", "log10_prefactor": 13.1}, {"step": "CCHC* + H* → CHCHC*", "times": "1/2", "values": "as above"}, {"step": "CHCHC* + C* → CCHCHC*", "times": "1/2", "values": "as above"}, {"step": "2 H* → H2*, with no saddle by assumption", "times": "7/2", "values": "as above"}, {"step": "H2* → H2(g)", "times": "7/2", "values": "as above"}, {"step": "Ru* → Ru(s)", "values": "as above"}]}, "by_thermodynamics": {"about": "Each reactant's most favourable overall reaction by itself or with the film, whatever its rate, among the calculated solids and this network's gases, by rev-vdW-DF2's free energy at 300 °C.", "Ru(MeCp)2": {"reaction": "Ru(MeCp)2(g) → Ru(s) + 17/2 C(s) + 7/2 CH4(g)", "electronic energy, and free energy at 200, 300 and 400 °C with each gas at 1 bar, in eV": {"rev-vdW-DF2": [-4.5, -6.02, -6.3, -6.57], "r²SCAN+rVV10": [-4.58, -6.1, -6.38, -6.65], "optB88-vdW": [-4.69, -6.21, -6.49, -6.76], "RPBE": [-3.43, -4.95, -5.23, -5.5]}, "agreement": "The functionals agree on the sign at 300 °C, where they differ by up to 1.26 eV, or 21% of its mean size."}, "O2": {"reaction": "Ru(s) + O2(g) → RuO2(s)", "electronic energy, and free energy at 200, 300 and 400 °C with each gas at 1 bar, in eV": {"rev-vdW-DF2": [-3.52, -2.56, -2.37, -2.18], "r²SCAN+rVV10": [-3.73, -2.77, -2.58, -2.4], "optB88-vdW": [-3.79, -2.83, -2.64, -2.45], "RPBE": [-2.5, -1.54, -1.35, -1.16]}, "agreement": "The functionals agree on the sign at 300 °C, where they differ by up to 1.29 eV, or 58% of its mean size."}, "NH3": {"reaction": "NH3(g) → 3/2 H2(g) + 1/2 N2(g)", "electronic energy, and free energy at 200, 300 and 400 °C with each gas at 1 bar, in eV": {"rev-vdW-DF2": [0.84, -0.01, -0.12, -0.24], "r²SCAN+rVV10": [0.99, 0.14, 0.03, -0.09], "optB88-vdW": [0.77, -0.08, -0.19, -0.31], "RPBE": [0.8, -0.05, -0.16, -0.28]}, "agreement": "The functionals disagree on the sign at 300 °C, where they differ by up to 0.22 eV, or 176% of its mean size."}}, "decomposition_in_the_gas": {"method": "Single points in Gaussian bases in our DFT code, on PBE0-D3(BJ) structures, for the single steps that a search with the learned potential OrbMol-v2 found likeliest. Saddles have transition-state theory's rates, and bonds that break without one a ceiling, from rejoining at every collision. The rates are for 10 Pa of the vapour in 100 Pa of N2, and are forward ones alone, so less is lost where the products rejoin. Surfaces, chains and routes of several steps aren't counted, and can be far faster. Against 5 measured rates of silanes' and aluminium alkyls' eliminations at high pressure, the rates were off by a mean factor of 18.1 in ωB97M-V, 19.8 in PBE0-D3(BJ) and 86.0 in r²SCAN-D4. As free-energy barriers, in ωB97M-V, 8 differences between them of over 0.2 eV (0.68 on average) were 29% off, and 100% had the right sign. So ωB97M-V missed our pass mark (tenfold, with differences under 50% off and 85% right in sign). No transition metal's rate was checked, nor the slowing at low pressure. These rates aren't in the simulation.", "Ru(MeCp)2": {"fastest_at_400_°C": "Ru(MeCp)2 → Ru(cyclo[C(CH2)CHCHCHCH])(MeCp) + H", "log10 of a ceiling on the calculated channels' forward rate per second at 200, 300 and 400 °C": {"ωB97M-V": [-26.0, -18.5, -13.2], "PBE0-D3(BJ)": [-24.1, -16.9, -11.9], "r²SCAN-D4": [-22.9, -16.0, -11.0], "ωB97M(2)": [-25.9, -18.4, -13.2], "CCSD(T)": [-25.8, -18.4, -13.1]}}, "O2": {"fastest_at_400_°C": "O2 → 2 O", "log10 of a ceiling on the calculated channels' forward rate per second at 200, 300 and 400 °C": {"ωB97M-V": [-48.3, -38.7, -32.0], "PBE0-D3(BJ)": [-49.1, -39.4, -32.5], "r²SCAN-D4": [-51.4, -41.2, -34.1], "ωB97M(2)": [-47.9, -38.4, -31.7], "CCSD(T)": [-45.8, -36.6, -30.2]}}, "NH3": {"fastest_at_400_°C": "NH3 → NH2 + H", "log10 of a ceiling on the calculated channels' forward rate per second at 200, 300 and 400 °C": {"ωB97M-V": [-38.2, -29.6, -23.6], "PBE0-D3(BJ)": [-36.8, -28.6, -22.7], "r²SCAN-D4": [-36.3, -28.1, -22.3], "ωB97M(2)": [-38.4, -29.8, -23.8], "CCSD(T)": [-37.9, -29.4, -23.5]}}}}, "simulated_growth": {"about": "Simulated every 25 °C. Growth is the metal's atoms a nm² in the last cycle, and counts from 0.15. It's unlimited, as in chemical vapour deposition, if it's over 30 or if a dose of the precursor by itself still deposits over a quarter as much after 200 to 1,900 s of it, on the shared steps, which lack any traps or routes that this cycle's add. That deposit may then still be changing, by tenfold or more. What one reactant deposits otherwise is named at about that share, and etching is a net loss of the metal. Such rates assume an endless supply of gas. Self-limited growth needn't be saturated, since the cycle may clear the residues that stop a reactant by itself. A window is where growth is self-limited, the metal's share of the deposit is within 9 at.% of the film's, the precursor doesn't go on depositing with its residues, and no foreign solid is named. One is named only if it's favoured at the end of every dose (in unlimited growth, of the precursor's), among the elements and the incomplete set of compounds, nearly all binary, that were calculated. The face also has to hold over one atom a nm² of each of its foreign elements, even if only in whole ligands, so a solid may be favoured within a window too. Of several, the one that gains most for each of its atoms is named, though another may be more stable. All four functionals put every checked deposition from a halide, a carbonyl or RuO4 too far uphill, by about half of its enthalpy's mean size, so a lack of growth, or etching, may be false even where they agree.", "doubt": "The precursor's carbon has no sink in the model's main runs, so any that stays shuts the face, and limits the growth by assumption. A lack of deposition by the precursor alone, or a window's upper end, is therefore no sign that it's stable. In the other limit, if its carbon can also become graphite with no barrier, which may be too easy, the precursor alone first goes on depositing at 375 °C in rev-vdW-DF2. Only bare C atoms and chains become graphite, so any other fragments can jam the face, and delay that by over 100 K. RuO2 leaves as fast as its vapour pressure in the model allows at 500 °C in RPBE. That rate is an upper bound, and the pressure can be several powers of ten off, so any etching, onset or end of growth there is unsure. Up to 400 °C the film is etched as RuO4 in only some functionals (350 to 400 °C in RPBE), so that may be their error. Whether rev-vdW-DF2 has a window rests on which adsorbates are assumed to crowd each other.", "rev-vdW-DF2": {"outcomes": {"50 to 175 °C": "no growth of Ru, with solid RuO2 favoured", "200 °C": "self-limited growth", "225 °C": "no growth of Ru, with solid RuO2 favoured", "250 to 275 °C": "self-limited growth, with solid RuO2 favoured", "300 to 650 °C": "self-limited growth"}, "°C": [100, 150, 200, 250, 300, 350, 400], "Ru in a cycle": [0, 0, 0.77, 1.5, 1.6, 1.7, 1.9], "Ru from the precursor alone, with no sink for its carbon": [0, 0, 0, 0, 0, 0, 0], "Ru from the precursor alone, if its residues can form solids, and its carbon graphite, with no barrier": [0, 0, 0, 0, 0, 0, 1.8], "C left in broken ligands by its first dose": [16, 17, 18, 18, 18, 18, 18], "at_175_°C_where_the_cycles_give_no_growth": {"left_on_each_nm2": {"O*": 16, "RuO(MeCp)*": 2.5, "CCHCHCHC*": 0.1}}}, "r²SCAN+rVV10": {"outcomes": {"50 to 250 °C": "no growth of Ru, with solid RuO2 favoured", "275 to 325 °C": "self-limited growth, with solid RuO2 favoured", "350 to 650 °C": "self-limited growth"}, "°C": [100, 150, 200, 250, 300, 350, 400], "Ru in a cycle": [0, 0, 0, 0, 1.5, 1.6, 1.7], "Ru from the precursor alone, with no sink for its carbon": [0, 0, 0, 0, 0, 0, 0], "Ru from the precursor alone, if its residues can form solids, and its carbon graphite, with no barrier": [0, 0.013, 0, 0, 0, 0, 0], "C left in broken ligands by its first dose": [18, 18, 17, 18, 18, 18, 18], "at_250_°C_where_the_cycles_give_no_growth": {"left_on_each_nm2": {"O*": 16, "RuO(MeCp)*": 2.7}, "most_limiting_step": "Ru(MeCp)* → Ru(cyclo[C(CH2)CHCHCHCH])* + H*, in the dose and purge of NH3. Its barrier on the bare face is 0.75 eV. Made ten times faster both ways, it raises the growth a few cycles later from 8.3e-06 to 8e-05, the most of 1 tried that pile up no residue. Over the last 20 of 200 more cycles the mean growth is 8e-05 with that haste, and 8.5e-06 without."}}, "optB88-vdW": {"outcomes": {"50 to 250 °C": "no growth of Ru, with solid RuO2 favoured", "275 to 300 °C": "self-limited growth, with solid RuO2 favoured", "325 to 650 °C": "self-limited growth"}, "°C": [100, 150, 200, 250, 300, 350, 400], "Ru in a cycle": [0, 0, 0, 0, 1.6, 1.7, 1.8], "Ru from the precursor alone, with no sink for its carbon": [0, 0, 0, 0, 0, 0, 0], "Ru from the precursor alone, if its residues can form solids, and its carbon graphite, with no barrier": [0, 0, 0, 0, 0, 0, 2.2], "earlier_cycles_that_did_grow_where_the_last_doesn't,_if_ten_or_more": {"225 °C": 10}, "C left in broken ligands by its first dose": [16, 16, 17, 18, 18, 18, 17], "at_250_°C_where_the_cycles_give_no_growth": {"left_on_each_nm2": {"O*": 16, "RuO(MeCp)*": 2.7}, "most_limiting_step": "Ru(MeCp)* → Ru(cyclo[C(CH2)CHCHCHCH])* + H*, in the dose and purge of NH3. Its barrier on the bare face is 0.87 eV. Made ten times faster both ways, it raises the growth a few cycles later from 5.6e-06 to 5e-05, the most of 5 tried that pile up no residue. Over the last 20 of 200 more cycles the mean growth is 4.8e-05 with that haste, and 5.6e-06 without."}}, "RPBE": {"outcomes": {"50 to 300 °C": "no growth of Ru, with solid RuO2 favoured", "325 to 650 °C": "etching"}, "°C": [100, 150, 200, 250, 300, 350, 400], "Ru in a cycle": [0, 0, 0, 0, -0.0096, -1.1, -1.2], "Ru from the precursor alone, with no sink for its carbon": [0, 0, 0, 0, 0, 0, 0], "Ru from the precursor alone, if its residues can form solids, and its carbon graphite, with no barrier": [0, 0, 0, 0, 0, 0, 0], "C left in broken ligands by its first dose": [0, 0, 0, 0, 0, 0, 0], "at_300_°C_where_the_cycles_give_no_growth": {"left_on_each_nm2": {"O*": 14}}}, "rev-vdW-DF2, if every adsorbate crowds every other": {"50 to 175 °C": "no growth of Ru, with solid RuO2 favoured", "200 to 250 °C": "no growth of Ru", "275 to 375 °C": "no growth of Ru, with solid C favoured", "400 to 475 °C": "no growth of Ru, with solid RuO2 favoured", "500 to 525 °C": "self-limited growth", "550 to 575 °C": "etching", "600 to 650 °C": "self-limited growth"}}, "one_simulated_cycle": {"about": "Cycle 3 of rev-vdW-DF2's simulation at 350 °C, on each nm². Only the largest amounts are given.", "doses": [{"dose": "Ru(MeCp)2", "gases_given_off_less_taken_up": {"H2(g)": 7.9, "CO2(g)": 3.6, "Ru(MeCp)2(g)": -1.7, "CO(g)": 1.1, "H2O(g)": 0.27}, "left_after_its_purge": {"O*": 7.1, "CCHCHC*": 3.3, "C*": 0.53, "CCHC*": 0.31, "CCHCCHC*": 0.14, "CCHCHCHC*": 0.054}}, {"dose": "O2", "gases_given_off_less_taken_up": {"O2(g)": -20, "CO2(g)": 16, "H2(g)": 3.4, "H2O(g)": 0.26}, "left_after_its_purge": {"O*": 16}}, {"dose": "NH3", "gases_given_off_less_taken_up": {"O2(g)": 0.0058}, "left_after_its_purge": {"O*": 16}}]}, "simulated_window_up_to_400_°C": {"rev-vdW-DF2": "200 and 300 to 400 °C", "r²SCAN+rVV10": "350 to 400 °C", "optB88-vdW": "325 to 400 °C", "RPBE": "none", "agreement": "The functionals disagree on whether there is one.", "rev-vdW-DF2, if every adsorbate crowds every other": "none", "what the precursor's own deposition leaves of each window if its carbon can also become graphite with no barrier": {"rev-vdW-DF2": "200 and 300 to 350 °C", "r²SCAN+rVV10": "350 to 400 °C", "optB88-vdW": "325 to 350 °C"}, "caveat": "Within rev-vdW-DF2's window, a long dose of the precursor by itself favours solid C. It might go on decomposing on that solid, which the model can't show, so a real window may end far lower.", "solids_within_a_cycle": "At 350 °C rev-vdW-DF2 favours solid C after Ru(MeCp)2, by 0.68 eV an atom; and RuO2 after O2, by 0.64 eV an atom; and RuO2 after NH3, by 0.34 eV an atom. The model keeps such atoms on top, for another dose to remove, so a real film may be less pure, or that solid.", "self-limited growth, without the window's other conditions": {"rev-vdW-DF2": "200 and 250 to 400 °C", "r²SCAN+rVV10": "275 to 400 °C", "optB88-vdW": "275 to 400 °C", "RPBE": "none"}}}